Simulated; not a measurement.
{"fragment": "Co(tmeda)Cl", "formula": "CoC6H16N2Cl", "abbreviations": {"tmeda": "tetramethylethylenediamine, C6H16N2"}, "face": "CoSi(100)", "about": "Part of a network of reactions for the thermal atomic layer deposition of CoSi on itself. The slab was cut from the crystal at rev-vdW-DF2's lattice (a = 4.419 Å), and is 7.5 Å thick, with its lowest 50% of atoms held and Co and Si outermost. In rev-vdW-DF2 it had the lowest surface energy, by only 1 to 3%, of 29 endings of 6 low-index faces that aren't polar, each in its smallest cell, at chemical potentials midway between those of the film's equilibria with its two neighbouring solids. In rev-vdW-DF2's tests of this slab with Cl, CO and an adatom, a finer k-mesh than the energies' moved an energy of adsorption by up to 0.008 eV (0.5%), a wider cell (where the site was the same) by 0.005 eV (0.3%), and more held layers by 0.01 eV (0.7%), where the percentages are of those energies' mean size. The clean slab has no moment in rev-vdW-DF2, but r²SCAN+rVV10 has a magnetic state that is 20 meV an atom lower, which isn't used.", "method": "Plane-wave PAW DFT. rev-vdW-DF2 made the structures and vibrations, from starts that learned potentials proposed, and r²SCAN+rVV10, optB88-vdW and RPBE are single points on those structures. optB88-vdW is close kin to rev-vdW-DF2, so their agreement shows little, and RPBE has no dispersion, so it binds large fragments too weakly. A star marks what is adsorbed. Each fragment is alone in its cell on a clean face, where a film that grows is crowded and rough. Energies are electronic, with no zero-point energy unless they say so. The slab is Co64Si64, with its lowest 64 atoms held, in a cell of 1.56 nm² by 25 Å, with a dipole correction. Its k-mesh is 2×2 shifted for structures and 2×2 shifted for energies, which are extrapolated from a Gaussian smearing of 0.2 eV. Each energy had a search for lower electronic states. rev-vdW-DF2's also tested for a magnet, and the other methods have spin only where it found one. Free molecules and solids were relaxed in rev-vdW-DF2 too, in cells and meshes of their own, and each method has one cutoff for them and the slab. Atoms count as bonded within 1.22 times the sum of their covalent radii plus 0.1 Å, and hollows of different stacking aren't told apart. Wavenumbers are with the slab held still, so by the reduced mass the stretch of a bond to one of its atoms is too low, by up to about half where that atom is much the lighter.", "search": "The learned potential PET-MAD relaxed 112 starts, which were made by docking it at random sites. It then tried 96 changes to the lowest. Another learned potential relaxed 144 more starts. DFT relaxed 5 of the proposed structures. Its state came from none of those searches' starts, but from a second search or a saddle's descent.", "known_errors": ["Against 9 binding energies of H, O and small molecules on Ru, Rh and Ir, derived from measurements, the mean absolute error was 0.33 eV (29% of the mean size) in rev-vdW-DF2, 0.49 (43%) in r²SCAN+rVV10, 0.33 (29%) in optB88-vdW and 0.29 (25%) in RPBE. In rev-vdW-DF2, all of them were too strong. RPBE's error is mostly that of NH₃ and two alkanes, which it binds too weakly or not at all. In rev-vdW-DF2, 7 differences between them of over 0.2 eV (0.61 on average) were 25% off, and 100% had the right sign. So rev-vdW-DF2 missed our pass mark (0.2 eV and 25%, with differences under 50% off and 85% right in sign). Trends between faces are barely tested. No measured case had a halogen, a precursor or a large ligand, or was on Mo or a compound.", "In all 26 whole reactions that were checked against tabulated enthalpies (of metal halides, carbonyls and RuO₄), all four methods put the way from the gaseous precursor to the film too far uphill, by a mean 1.6 to 1.9 eV a molecule (47% to 57% of the mean size). Their spread doesn't show this error, and how it's shared among the steps is unknown.", "A random 75 early fragments were searched again, about three times as hard and from another seed. In rev-vdW-DF2 that found a state over 0.1 eV lower (3% of a mean formation energy) in 6 of them, by at most 0.8 eV. The larger ones among them had had about 50 to 65 starts on PET-MAD, where later ones have 112."], "first_starts_that_became_something_else_on_PET-MAD": {"Co(tmeda)* + Cl*": 16}, "formation_energy_eV": {"reaction": "Co(solid) + 6 CH4(g) + 2 NH3(g) + HCl(g) → Co(tmeda)Cl* + 7.5 H2(g)", "rev-vdW-DF2": 2.83, "r²SCAN+rVV10": 3.35, "optB88-vdW": 2.63, "RPBE": 6.4, "range": "3.77 eV, 99% of their mean size (0.72 eV without RPBE)", "signs": "agree"}, "in_rev-vdW-DF2": {"bonded": "Co to 2 Co and 2 Si; N to 1 Co; Cl to 1 Co", "bonds_to_the_slab_Å": {"Co1–Si(s)": [2.16, 2.25], "Co1–Co(s)": [2.49, 2.77], "N6–Co(s)": [2.22], "Cl26–Co(s)": [2.24]}, "own_bonds_Å": {"C2–N6": 1.48, "N6–C7": 1.48, "N6–C11": 1.49, "C11–C14": 1.53, "Co1–N17": 2.13, "C14–N17": 1.49, "N17–C18": 1.48, "N17–C22": 1.49, "Co1–Cl26": 2.24}, "bader_charge_e": -0.4, "bader_charges_e": {"Co1": -0.01, "C2": 0.28, "N6": -0.91, "C7": 0.28, "C11": 0.28, "C14": 0.28, "N17": -0.92, "C18": 0.29, "C22": 0.29, "Cl26": -0.53}, "work_function_eV": {"clean": 4.79, "with_it": 3.7}, "d_band_centre_of_the_bonded_atoms_when_clean_eV": -1.15, "largest_move_of_a_slab_atom_Å": 0.22, "wavenumbers_cm-1": "59 75 80 90 121 141 155 169 188 201 217 229 252 266 282 292 303 306 327 342 357 365 438 458 489 495 539 802 813 858 963 969 993 1001 1048 1054 1082 1089 1117 1129 1166 1171 1214 1219 1265 1295 1327 1375 1383 1391 1409 1413 1421 1423 1424 1427 1432 1445 1446 1448 1452 1458 2866 2875 2881 2887 2888 2904 2944 2972 2991 2994 2999 3016 3022 3031 3041 3071", "poses_and_their_eV_above_it_on_the_structures_mesh": [["Co to 2 Co and 2 Si; N to 1 Co; Cl to 1 Co", 0.0], ["Co to 2 Co and 2 Si; Cl to 1 Co", 0.26], ["Co to 1 Co and 2 Si; Cl to 1 Co", 0.31], ["Co to 2 Co and 2 Si; Cl to 1 Co", 0.37]], "structure_Å": "Co1 0.00 0.00 1.31; C2 -0.09 4.95 2.68; H3 -0.03 5.10 3.77; H4 -0.33 5.91 2.20; H5 0.87 4.60 2.30; N6 -1.15 3.96 2.36; C7 -2.42 4.47 2.93; H8 -2.33 4.54 4.03; H9 -3.25 3.79 2.68; H10 -2.63 5.46 2.52; C11 -0.77 2.71 3.08; H12 -0.59 2.98 4.14; H13 0.18 2.36 2.66; C14 -1.82 1.61 3.00; H15 -2.40 1.69 2.06; H16 -2.54 1.69 3.84; N17 -1.24 0.23 3.02; C18 -2.37 -0.72 3.10; H19 -2.89 -0.61 4.07; H20 -1.99 -1.75 3.00; H21 -3.08 -0.52 2.29; C22 -0.45 0.05 4.27; H23 -1.10 0.20 5.15; H24 -0.04 -0.97 4.29; H25 0.39 0.75 4.31; Cl26 1.96 0.50 2.27; Co(s) -1.75 0.02 -0.84; Si(s) 0.41 -0.96 -0.68; Si(s) -0.20 1.72 0.02; Co(s) 2.07 0.51 0.04; Co(s) -1.20 3.77 0.15"}, "run_times": ["a search for a fragment's poses with the learned potential PET-MAD (154 atoms): 1,525 s on 16 vCPUs (Intel Xeon).", "relaxations with a learned potential, and not DFT (154 atoms): 41 s on one shared H100.", "rev-vdW-DF2 relaxation of a slab, 6 runs (128 to 154 atoms): 64 to 1,712 s each on 16 vCPUs (AMD EPYC, Intel Xeon).", "rev-vdW-DF2 single point on a slab, with a search for lower electronic states, 3 runs (128 to 154 atoms): 55 to 1,913 s each on 16 vCPUs (AMD EPYC).", "r²SCAN+rVV10 single point on a slab, with a search for lower electronic states, 2 runs (128 to 154 atoms): 196 to 322 s each on 16 vCPUs (AMD EPYC, Intel Xeon).", "optB88-vdW single point on a slab, with a search for lower electronic states, 2 runs (128 to 154 atoms): 63 to 119 s each on 16 vCPUs (AMD EPYC, Intel Xeon).", "RPBE single point on a slab, with a search for lower electronic states, 2 runs (128 to 154 atoms): 44 to 45 s each on 16 vCPUs (AMD EPYC).", "rev-vdW-DF2 force constants of an adsorbate by finite differences in the DFT code, 5 runs (154 atoms): 999 to 1,787 s each on 16 vCPUs (AMD EPYC, Intel Xeon)."]}